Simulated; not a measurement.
{"film": "amorphous In–Zn oxide (In:Zn = 1:1)", "defect": "one added H", "method": "Plane-wave PAW DFT in VASP 6.6.1, with the potentials In_d, Ga_d_GW, Zn, O and H, at 450 eV, in a periodic amorphous cell of about 72 metal atoms, made self-consistent at the one k-point (¼, ¼, ¼). Each run begins with a rough one in PBEsol, which in a charged cell gives a BRMIX warning, as it starts from neutral atoms. Every run is a single point at a structure that r²SCAN relaxed in our DFT code, in a cell that a learned potential had quenched. A defect's structure is a minimum from a search about one site. It needn't be the lowest there, nor its charge the stable one. The cell has one defect for about 100 O, and a uniform background cancels any charge. Its O are matched to the perfect film's by the least movement, which also names any vacant site, and a distance from the defect is from the nearest of that site and its H. r²SCAN and LAK are meta-GGAs, and HSE06 is a screened hybrid. A shift is a core electron's binding energy, as XPS sees it, less its element's mean in the perfect cell. An initial-state shift has no hole, and is that of the depth of r²SCAN's 1s level, for the metals too. A shift with the hole comes from the cost in total energy of taking an electron from one atom's O 1s, In 3d, Ga 2p or Zn 2p shell and out of the cell, while the valence electrons relax, without spin, and the atoms and the other core electrons are held. That cost less the 1s level's depth is set against its mean over eight O, or two atoms of that metal, drawn at random from the perfect cell, and the difference is added to the initial-state shift. A defect's cell is aligned with the perfect one on the levels of the half of the atoms that lie furthest from the defect. The atoms described are any hydroxyl's O, the nearest metal to any H on metal and, where electrons are trapped, the nearby metal or pair of metals whose spheres gain most s electrons in r²SCAN. Beside an H, those must also match the metals that hold the electrons in our DFT code. If that leaves no O or no metal, the most changed one is added, which is that within 4 Å whose 1s level the defect moves most, up or down. In, Ga and Zn count as bonded to O within 2.65, 2.35 and 2.5 Å, and to H within 2.45, 2.2 and 2.25, and H to O within 1.3.", "film's_making": "The film is modelled by 7 cubic, periodic and stoichiometric cells of 162 atoms, with no surface and no hydrogen of their own. A learned potential cooled each from a melt, at 10 K/ps from 1,900 to 700 K, at no pressure. 5 more of this film's cells were dropped for beginning to crystallise. r²SCAN relaxed the cells to zero pressure, though a cube keeps a shear stress of about 1 GPa, and aged them: it put a vacancy (neutral, and +2) or a proton at each O, or a hydride beside each metal atom, relaxed, undid that and relaxed again, and kept any form that was over 0.04 eV lower with no O–O or metal–metal bond. A wider search can still find lower ones. A sputtered or ALD film isn't made so, and its structure may differ.", "known_errors": "An initial-state shift can have the wrong sign beside a defect: in our first 450 or so defects, r²SCAN's hole added 0.4 to 1.0 eV at a hydroxyl, and took 0.3 to 1.0 eV from a metal with trapped electrons, 0.2 ± 0.1 from a hydride's metal and 0.1 ± 0.2 from an O beside a vacancy. Beside a charged defect that was alone, with no free carriers, the shifts would be roughly 0.2 eV higher for each positive charge and lower for each negative one, which can be 100% of them, and that isn't added. The few drawn atoms leave the zero of the shifts with a hole unsure by about 0.04 eV, or 8% of a shift of 0.5 eV. In five defects' cells, a cutoff of 600 eV or four k-points moved r²SCAN's shifts by at most 0.01 eV, or 2% of their mean size. Between gases, such shifts were within about 5% of those of PySCF with all electrons, though each metal had only two or three gases. No larger cell was tried, and no second code has repeated a film.", "lab_check": "Against hydroxyls' measured O 1s shifts in eight crystalline hydroxides and oxyhydroxides, r²SCAN's were 14% (0.16 eV) off on average, mostly too small, which passes our bar of 25%. LAK's and HSE06's were 12% off. In amorphous InGaZnO₄, ZnGa₂O₄ and ZnAl₂O₄, seven separations of O 1s from a metal's line, less the same in that metal's own oxide, were 92% (0.23 eV) off in r²SCAN, which misses that bar, though the sources themselves scatter by 0.1 to 0.3 eV. The shifts of metal–metal bonds in GaSe and InSe had the right sign and were 33% too small, but are too few for a test. No shift at a vacancy or a hydride was checked.", "series": "XPS shifts: added H atoms in amorphous In–Zn oxide (In:Zn = 1:1)", "cell": {"name": "cell 7, site 147", "atoms_with_no_defect": "In36 Zn36 O90", "side_Å": 12.81, "film's_density_g/cm³": 6.32}, "charge": "−1", "hydrogen_is": "a hydroxyl", "atoms_within_4_Å_of_the_defect_or_described_below,_by_their_numbers_in_this_cell,_xyz_in_Å": "H 162: 0.00 0.00 0.00; O 79: -0.18 0.19 -0.94; O 147: -0.29 -0.92 1.73; Zn 60: -2.24 0.27 -0.89; Zn 38: -0.02 -1.56 -1.92; O 73: -1.99 1.50 0.92; Zn 71: 2.54 1.08 0.15; Zn 52: -2.09 -0.29 1.82; Zn 37: 0.16 -2.61 1.06; O 106: 1.43 1.76 1.74; In 32: 0.87 2.32 -1.65; O 81: 1.03 -2.70 -0.80; Zn 50: -0.48 2.60 1.56; In 2: 1.27 -0.08 2.80; O 116: 2.99 -0.53 1.16; O 80: -1.94 -1.37 -2.32; O 110: -3.30 -0.97 0.40; Zn 64: 2.73 -2.19 0.25; O 119: -0.35 3.66 -0.12; O 92: -0.64 2.14 -3.09", "about_this_form": ["A wider search in r²SCAN has since found a lower form at this site and charge.", "In r²SCAN this form's highest filled level lies over the conduction edge or within 0.3 eV of it, so in a larger cell the band may take its electrons.", "Its H is bonded as at charge +1, and metals nearby trap the two further electrons. Except in Ga-rich films with no In, such forms nearly always lie over their site's form at +1 in HSE06, even with the Fermi level at the conduction edge."], "atoms": [{"line": "O 1s of atom 79", "is": "a hydroxyl's O", "neighbours_(and_how_many_O_each_metal_has)": "Zn at 2.01 Å (4 O), Zn at 2.07 Å (5 O), In at 2.48 Å (5 O); H at 0.978 Å", "from_the_defect_Å": 0.98, "in_the_perfect_film": "Zn at 1.93 Å (4 O), Zn at 1.96 Å (4 O), In at 2.07 Å (5 O)", "moved_from_there_Å": 1.4, "initial-state_shift_in_r²SCAN_eV": 0.62, "of_which_the_change_from_the_perfect_film_eV": 0.76, "shift_with_the_hole_eV": {"r²SCAN": 1.11, "LAK": 1.21, "HSE06": 1.01}}, {"line": "In 3d of atom 32", "is": "a metal with a share of the trapped electrons", "neighbours": "O at 2.09, 2.38, 2.38, 2.39 and 2.48 Å; nearest metal Zn at 2.75 Å", "from_the_defect_Å": 2.98, "in_the_perfect_film": "O at 2.07, 2.07, 2.13, 2.26 and 2.28 Å; nearest metal Zn at 3.06 Å", "moved_from_there_Å": 0.4, "s_electrons_gained_in_r²SCAN": 0.15, "initial-state_shift_in_r²SCAN_eV": 0.28, "of_which_the_change_from_the_perfect_film_eV": -0.01, "shift_with_the_hole_eV": {"r²SCAN": -0.54, "LAK": -0.56, "HSE06": -0.7}}, {"line": "Zn 2p of atom 71", "is": "a metal with a share of the trapped electrons", "neighbours": "O at 1.95, 1.98 and 2.06 Å; nearest metal In at 2.75 Å", "from_the_defect_Å": 2.77, "in_the_perfect_film": "O at 1.93, 1.94, 1.94 and 2.08 Å; nearest metal In at 3.09 Å", "moved_from_there_Å": 0.27, "s_electrons_gained_in_r²SCAN": 0.05, "initial-state_shift_in_r²SCAN_eV": 0.7, "of_which_the_change_from_the_perfect_film_eV": 0.94, "shift_with_the_hole_eV": {"r²SCAN": -0.12, "LAK": -0.23, "HSE06": -0.24}}], "other_atoms_within_4_Å": {"columns": "the atom (and its neighbours), its distance from the defect in Å, its initial-state shift in r²SCAN, and the change in that from the perfect film, in eV", "rows": ["O 147 (InZn2) 1.98 0.17 0.17", "Zn 60 (5 O, was 4 O) 2.43 -0.05 -0.16", "Zn 38 (4 O) 2.47 0.50 0.42", "O 73 (InZn3) 2.65 -0.62 -0.43", "Zn 52 (4 O) 2.79 -0.09 -0.03", "Zn 37 (4 O) 2.82 0.27 0.17", "O 106 (In2Zn2) 2.86 0.10 -0.03", "O 81 (InZn3) 2.99 0.15 0.04", "Zn 50 (4 O) 3.06 -0.12 -0.16", "In 2 (5 O) 3.08 -0.02 0.01", "O 116 (In2Zn2) 3.25 0.17 0.12", "O 80 (In2Zn2, was InZn2) 3.32 0.09 0.14", "O 110 (Zn4) 3.46 0.07 0.01", "Zn 64 (4 O) 3.51 0.41 0.06", "O 119 (In3Zn) 3.68 0.24 -0.29", "O 92 (InZn2, was In2Zn2) 3.81 -0.18 -0.32"]}, "initial-state_shifts_in_r²SCAN_of_the_cell's_89_O_other_than_a_hydroxyl's": {"mean_change_from_the_perfect_film_of_the_9_within_4_Å_eV": -0.06, "greatest_eV": {"here": 0.7, "at_the_same_sites_in_the_perfect_film": 0.75}, "number_over_+0.8_eV": {"here": 0, "at_the_same_sites_in_the_perfect_film": 0}}, "rough_addition_to_the_shifts_beside_the_defect_if_it_were_alone,_with_no_background_or_free_carriers,_as_a_point_charge_in_the_film's_calculated_static_permittivity_eV": -0.18, "mean_seconds_for_one_hole_on_16_vCPUs,_with_the_last_two_starting_from_r²SCAN's_orbitals": {"the start in PBEsol": 274, "r²SCAN": 588, "LAK": 763, "HSE06": 2689}, "run_times": ["r²SCAN ground state, with core levels and field gradients, in VASP, 2 runs (162 to 163 atoms): 339 to 746 s each on 16 vCPUs (AMD EPYC).", "single points with a core hole in r²SCAN, then LAK, then HSE06, in VASP, 3 runs (163 atoms): 2,980 to 5,961 s each on 16 vCPUs (AMD EPYC, Intel Xeon).", "LAK ground state, with core levels and field gradients, in VASP (163 atoms): 554 s on 16 vCPUs (Intel Xeon).", "HSE06 ground state, with core levels and field gradients, in VASP (163 atoms): 2,504 s on 16 vCPUs (Intel Xeon)."]}